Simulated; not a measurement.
{"formula": "MgIn6Bi2", "space_group": "C2/c", "property": "relaxed structure and formation energy", "method": {"name": "r²SCAN+rVV10", "program": "dft"}, "notes": ["A learned potential took the relaxation's first steps, and DFT finished it. No distortion of lower symmetry was looked for, except any that an order of spins or orbitals brings, so the crystal may be unstable against one.", "The values with spin–orbit coupling rest on a further run, with no atom moved. All the others leave it out.", "The hull is built from a list of measured and predicted phases of these elements, in the same method. Most of those were relaxed by a learned potential and then loosely by DFT, which in a few left the potential's cell as it was.", "Without spin–orbit coupling, which lowers free atoms of Tl, Pb, Bi and Po, the cohesive energy is too high.", "The states at the Fermi level are averaged over about 0.1 eV.", "A label such as In1 counts that element's sites, in the structure's order.", "The formation energy is relative to hcp Mg, fcc In and rhombohedral Bi.", "Our list of phases has no other structure of this formula, so none was compared."], "caution": "Some of these results are doubtful; see the notes after them.", "structure": {"cell": {"a": 12.698, "b": 11.63, "c": 8.608, "beta": 129.79}, "sites": [["Mg", "4e", 0, 0.2247, 0.25], ["In", "8f", 0.0401, 0.3842, 0.971], ["In", "8f", 0.0874, 0.1025, 0.6613], ["In", "8f", 0.225, 0.1668, 0.1247], ["Bi", "8f", 0.2316, 0.4084, 0.4782]], "relaxed_in": "r²SCAN+rVV10", "before_relaxation": {"source": "a calculated one from the Alexandria database", "space_group": "C2/c", "cell": {"a": 12.718, "b": 11.456, "c": 8.835, "beta": 127.93}, "sites": [["Mg", "4e", 0, 0.1844, 0.25], ["In", "8f", 0.0393, 0.377, 0.9717], ["In", "8f", 0.0942, 0.0942, 0.6769], ["In", "8f", 0.2276, 0.1607, 0.1331], ["Bi", "8f", 0.2099, 0.4019, 0.4516]]}}, "values": {"formation_energy_eV_per_atom": -0.004, "energy_above_hull_meV_per_atom": 65, "cohesive_energy_eV_per_atom": 2.54, "band_gap_eV": 0.0, "states_at_fermi_level_per_eV_per_atom": 0.41, "unenhanced_sommerfeld_coefficient_mJ_per_K2_per_mol_of_atoms": 0.97, "density_g_per_cm3": 7.69, "volume_Å3_per_atom": 27.13, "magnetic_order": "none", "formation_energy_with_spin_orbit_eV_per_atom": -0.001, "band_gap_with_spin_orbit_eV": 0.0, "states_at_fermi_level_with_spin_orbit_per_eV_per_atom": 0.43, "dimensions_of_bonding": 3, "is_polar": false, "nearest_neighbours_Å": {"In–In": 3.03, "Mg–Bi": 3.05}, "neighbours": {"Mg": "4 Bi (2 at 3.05 and 2 at 3.11 Å) and 6 In (2 at 3.28, 2 at 3.32 and 2 at 3.70 Å)", "In1": "7 In at 3.03 to 3.64 Å, 1 Mg at 3.32 Å and 3 Bi (1 at 3.39, 1 at 3.40 and 1 at 3.76 Å)", "In2": "8 In at 3.14 to 3.70 Å, 2 Bi at 3.21 and 3.30 Å and 1 Mg at 3.28 Å", "In3": "8 In at 3.11 to 3.70 Å, 2 Bi at 3.22 and 3.28 Å and 1 Mg at 3.70 Å", "Bi": "2 Mg at 3.05 and 3.11 Å, 7 In at 3.21 to 3.76 Å and 1 Bi at 3.70 Å"}, "lowest_mixture_of_other_formulas": [{"formula": "In", "share_of_atoms": 0.518}, {"formula": "InBi", "space_group": "F-43m", "share_of_atoms": 0.296, "formation_energy_eV_per_atom": -0.04, "structure_is_from": "the Materials Project"}, {"formula": "Mg3Bi2", "space_group": "P-3m1", "share_of_atoms": 0.185, "formation_energy_eV_per_atom": -0.31, "structure_is_from": "the Materials Project"}], "energy_above_that_mixture_meV_per_atom": 65}, "notes_on_the_results": {"notes": ["The crystal's relaxation moved far from the starting structure.", "The InBi in the mixture lies 13 meV per atom below a measured form, which is in space group P4/nmm (COD 9008957).", "No lower state came from starting with parallel or opposed spins."], "on_the_method": {"known_error": "On compounds with a large volume per atom in our tests, it missed measured formation enthalpies by 0.06 eV per atom and volumes by 1.7% on average. Its competing phases and elements may have used any of our builds. Put on one zero, their energies agreed within 0.13 meV per atom in nine of ten, but about one magnetic run in fifty ended in another state."}}, "run_times": {"relaxation_and_ground_state": ["The learned potential PET-MAD, first guess at the structure, which DFT may not use (18 atoms): 9 s on 4 vCPUs (AMD EPYC).", "r²SCAN+rVV10 single point, 10 runs: from 10 s (18 atoms, 72 k-points, light settings) to 36 s (36 atoms, 36 k-points, spin-polarised, light settings) on 16 vCPUs (Intel Xeon), summing to 3.4 min.", "r²SCAN+rVV10 relaxation, 2 runs (18 atoms): 72 s (80 k-points, 10 steps) and 2.0 min (180 k-points, 15 steps) on 16 vCPUs (Intel Xeon).", "r²SCAN+rVV10 single point with band energies (18 atoms, 100 k-points, bands at 149 k-points): 46 s on 16 vCPUs (Intel Xeon).", "r²SCAN+rVV10 single point with density of states (18 atoms, 45 k-points, 360-point k-mesh for the density of states): 22 s on 16 vCPUs (Intel Xeon).", "r²SCAN+rVV10+SOC single point with density of states (18 atoms, 45 k-points, 360-point k-mesh for the density of states): 74 s on 16 vCPUs (Intel Xeon).", "Together these used 2.4 vCPU-hours."]}}